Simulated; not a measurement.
{"formula": "Nb9VO25", "space_group": "I-4", "property": "piezoelectric response", "method": {"name": "r²SCAN, from the Berry phases and stresses of strained cells, the Born charges and the vibrations at Γ, at 0 K", "program": "dft", "known_error": "In our tests of r²SCAN on three crystals like wurtzite, d₃₃ was 2 to 20% from the measured one, and a soft crystal's coefficients, or those whose electrons' and atoms' parts largely cancel, can be much further off."}, "notes": ["The remaining notes are on the crystal's structure and ground state.", "In our tests on thirteen oxides of pentavalent V, the gap in r²SCAN was from 13% narrower than the measured one to 30% wider, and more often wider."], "structure": {"cell": {"a": 15.79, "c": 3.818}, "sites": [["Nb", "2a", 0, 0, 0], ["Nb", "8g", 0.106, 0.2183, 0.0002], ["Nb", "8g", 0.1161, 0.6752, 0.992], ["V", "2c", 0, 0.5, 0.25], ["O", "2b", 0, 0, 0.5], ["O", "8g", 0.012, 0.7204, 0.9924], ["O", "8g", 0.0515, 0.116, 0.0013], ["O", "8g", 0.055, 0.4271, 0.4894], ["O", "8g", 0.112, 0.2513, 0.4979], ["O", "8g", 0.1473, 0.6584, 0.5012], ["O", "8g", 0.1764, 0.783, 0.0076]], "relaxed_in": "r²SCAN", "starting_structure": "a calculated one from the Materials Project"}, "values": {"largest_longitudinal_e_C_per_m2": null, "largest_longitudinal_d_pC_per_N": null, "largest_shear_d_pC_per_N": null, "size_of_hydrostatic_d_pC_per_N": null, "largest_longitudinal_g_mV_m_per_N": null, "largest_thickness_coupling_k2_percent": null, "largest_shear_thickness_coupling_k2_percent": null, "largest_clamped_film_e31f_C_per_m2": null, "largest_harvesting_figure_GPa": null, "e_C_per_m2": null, "d_pC_per_N": null}, "ground_state": {"method": "r²SCAN", "program": "dft", "energy_above_hull_meV_per_atom": 0, "magnetic_order": "none"}, "notes_on_the_results": {"notes": ["No reliable coefficients were found. A vibration at Γ is imaginary, at 137i cm⁻¹, so in r²SCAN the crystal would distort, unless zero-point motion or heat holds it. The response to a strain is given only at a minimum. That vibration's kinetic energy is 80% Nb and 20% O. Moving the atoms along the vibration at 137i cm⁻¹ would lower the space group to C2."]}, "run_times": {"this_property": ["r²SCAN DFPT Γ-point phonons, permittivity and Born charges with their ground state (35 atoms, 40 k-points, further k-points of its own for the field's response): 2.5 min on 16 vCPUs (AMD EPYC)."]}}